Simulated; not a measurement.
{"formula": "Zn2SnSiN4", "space_group": "Pmn2_1", "property": "point defect", "of": {"defect": "Sn on Zn's site"}, "method": {"name": "r²SCAN supercell at one k-point, searched from several starting structures in PBEsol, relaxed in VASP, given its energies by single points in our DFT code, corrected for its size, and set against HSE06's band edges", "program": "VASP 6.6.1 for the supercells' structures, with our DFT code for their energies, our DFT code for the band edges and the permittivity, and pydefect 0.10.1 for the correction", "known_error": "This sort of defect wasn't checked systematically, but donors' levels deeper than 0.1 eV were 0.4 eV from measured ones on average, and anion vacancies' 0.6 eV; formation energies were 0.5 eV off for Schottky and Frenkel pairs, nearly all in halides, and a like calculation of neutral oxygen vacancies was 0.8 eV off. All those tests but the oxygen vacancies' had VASP's energies for the supercells, and not our DFT code's. The cells weren't relaxed again in our DFT code, which would usually change the energies only slightly."}, "notes": ["Charges from +2 to 0 were calculated, in a supercell of 64 atoms whose images lie 10.0 Å apart. There, at one mean-value k-point, away from Γ, VASP relaxed twelve defect structures with PBEsol, and then, with r²SCAN, the best at each charge that the defect held. A relaxation stops, often at its first step in the second functional, once it is predicted to gain under 4 meV more in the first or 8 meV in the second, and that gain is counted. One that runs out of steps may have up to 50 meV left. The size correction (after Kumagai and Oba) uses a static permittivity of 9.6 to 11.1 by axis.", "The remaining notes are on the crystal's structure and ground state.", "The gap in r²SCAN is typically 20 to 30% too narrow, by our tests."], "caution": "Some of these results are doubtful; see the notes after them.", "structure": {"cell": {"a": 6.348, "b": 5.623, "c": 5.256}, "sites": [["Zn", "4b", 0.2486, 0.1654, 0], ["Sn", "2a", 0, 0.347, 0.5001], ["Si", "2a", 0, 0.6733, 0.0013], ["N", "2a", 0, 0.3771, 0.8934], ["N", "2a", 0, 0.6765, 0.3331], ["N", "4b", 0.2246, 0.8224, 0.8881]], "relaxed_in": "r²SCAN", "starting_structure": "a calculated one from the Alexandria database"}, "values": {"host_band_gap_eV": 2.55, "stable_charges": [2, 1], "further_charges_may_be_stable": true, "transition_levels": [{"charges": "+2/+1", "above_valence_band_eV": null, "below_conduction_band_eV": null}], "formation_energy_with_fermi_level_at_valence_band_top_eV": {"+2": -1.62, "+1": null}, "formation_energy_with_fermi_level_in_mid_gap_eV": 0.93, "growth_for_these_energies": {"chemical_potentials_from_elements_at_0_K_eV": {"Sn": 0.0, "Zn": 0.0}, "in_equilibrium_with": ["the phases into which the crystal would decompose, in its place", "elemental Sn", "elemental Zn", "solid ZnSnN₂ from the Materials Project"]}}, "ground_state": {"method": "r²SCAN", "program": "our DFT code", "energy_above_hull_meV_per_atom": 21, "magnetic_order": "none"}, "notes_on_the_results": {"notes": ["Aligned by the mean electrostatic potential, HSE06's valence-band top lies 0.69 eV below r²SCAN's, and its conduction-band bottom 0.24 eV above r²SCAN's, whose gap is 1.63 eV with the supercell's settings. These values leave out spin–orbit coupling, which hardly changes the ground state's gap. Unless it is said below, a deep level stays put while those edges move, so its depth changes by that edge's shift.", "The formation energies and levels are from single points in our DFT code with r²SCAN, at the same k-point, on the structures that VASP relaxed: the perfect cell's and the defect's at charges of +2, +1 and 0. The elements' energies are our DFT code's too, as the chemical potentials are. The structures, the spins, the orbitals that decide which states count, the trapped electron's binding and the band masses are VASP's. So are r²SCAN's own gap and band edges above.", "The level (+2/+1) isn't settled: at a charge of +1, the search for a trapped electron found only one that has at most a quarter of its orbital on any one atom, and whose depth this method can't give. It isn't known whether the defect can turn negative.", "At a charge of +2, it has 4 N at 2.04 to 2.07 Å, where Zn had 4 N at 2.02 to 2.05 Å.", "By these energies the crystal can't form from N₂ at 1000 K and 1 bar (−1.03 eV for N), so, of the growths that its competing phases allow, the one that needs the least of that gas is taken, whether or not it is the best. These energies put the crystal 21 meV per atom above its competing phases of other formulas, which is within the functional's error, so it is taken as level with them, which narrows the chemical potentials' range or fixes them.", "These further numbers aren't settled. A state at a charge of +1 isn't counted, since a carrier might trap itself more deeply. If it is counted, then by r²SCAN's own states, at +2, +1 and 0, the metastable (+1/0) lies 0.26 eV below the conduction-band bottom, (+2/0) lies 0.05 eV below the conduction-band bottom and (+2/+1) lies 0.17 eV inside the conduction band. A carrier in a wide orbital is counted from its band edge there, and moves with it from r²SCAN to HSE06. The energy of an electron in a wide orbital depends on the cell. At its one k-point, the perfect crystal's lowest empty level lies 0.97 eV above the conduction-band bottom. At a charge of +1 the search for a trapped electron found one that is bound by 0.19 eV, but only 19% of it lies on its leading atom. The distortion that traps the electron costs 1.17 eV, so that its light would peak at 1.20 eV.", "Whether a charge more negative than +1 is stable isn't known, since that turns on an energy that this method can't give.", "These numbers aren't settled, and are only for information. With the Fermi level at the valence-band top, the formation energy came out at 0.81 eV or less at a charge of +1 and 3.33 eV or less at 0. A bound isn't a run's energy, but that of the next charge with a weakly bound carrier added.", "With the Fermi level less than 0.81 eV above the valence-band top its energy is below zero, so it would form until it had pushed the Fermi level back.", "Only the nearest neighbours are listed, so longer bonds may be left out. HSE06 often makes so wide a gap too narrow, by a few tenths of an eV or, in the widest, by over 2 eV, so levels may lie further from one edge or both than is given, and one just inside the true gap may be missed. The edges' error also passes into the formation energies of charged states, and of those with a shallow or localised carrier."]}, "run_times": {"this_property": ["Our DFT code, r²SCAN single point (16 atoms, 48 k-points): 18 s on 4 vCPUs (Intel Xeon Platinum 8124M).", "Our DFT code, HSE06 single point (16 atoms, 54 k-points): 41 s on 16 vCPUs (AMD EPYC).", "Our DFT code, r²SCAN single point with band energies (16 atoms, 108 k-points, bands at 4 k-points): 18 s on 4 vCPUs (AMD EPYC).", "Our DFT code, r²SCAN DFPT Γ-point phonons, permittivity and Born charges with their ground state (16 atoms, 96 k-points, further k-points of its own for the field's response): 69 s on 16 vCPUs (AMD EPYC).", "pydefect, finite-size charge corrections, 12 runs: 2 to 3 s each on 4 vCPUs (AMD EPYC), summing to 26 s.", "Our DFT code, r²SCAN single point, 4 runs (64 atoms, 1 k-point): from 20 s to 37 s (spin-polarised, charged cell) on 4 vCPUs (Intel Xeon), summing to 1.7 min.", "Its runs, timed or not, include those on the perfect crystal, and any on an element, but not those behind its hull of competing phases."]}}